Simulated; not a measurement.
{"formula": "TbAg2Si2", "space_group": "I4/mmm", "property": "surface energy and work function", "of": {"face": "(0 0 1)", "terminations": ["Si, with Tb at 1.14 Å beneath it as cut", "2 Ag, with Si at 1.54 Å beneath it as cut"]}, "method": {"name": "r²SCAN on a slab", "program": "our DFT code", "known_error": "In our r²SCAN tests, work functions were 0.2 eV too low on average and up to 0.7 (37 faces of 16 crystals), and five elements' mean surface energies within 21% of measurement; compounds' are untested."}, "notes": ["The surface stress is rough: in our test on one face of a metal, it went from 0.8 to 1.9 N/m with the mesh and the thickness.", "The cut breaks 23.3 Ag–Si (2.58 Å) and 23.3 Tb–Ag (3.38 Å) bonds per nm², for the two new faces together.", "The slab's two sides differ, so its energy and stress are their means, and any pair of numbers is in the order of the terminations.", "The slab is bare and stoichiometric. A learned potential (PET-OMat) chose its cut and starting positions, from which r²SCAN relaxed it, with its middle held. A reconstruction may have been missed, and no other thickness was tried.", "The remaining notes are on the crystal's structure and ground state.", "Tb is calculated as trivalent, with its 4f electrons held in the core, so their moment and levels are left out. Its PAW file is pslibrary's, regenerated with an added f projector that was set by agreement with VASP."], "structure": {"cell": {"a": 4.141, "c": 10.711}, "sites": [["Tb", "2a", 0, 0, 0], ["Ag", "4d", 0, 0.5, 0.25], ["Si", "4e", 0, 0, 0.3934]], "relaxed_in": "r²SCAN", "starting_structure": "a measured one from the Crystallography Open Database", "slab": {"atoms": 15, "thickness_A": 16.1, "surface_cell": {"a": 4.14, "b": 4.14, "gamma": 90.0}}}, "values": {"mean_surface_energy_J_per_m2": 1.33, "work_function_eV": [4.9, 4.26], "mean_tensile_surface_stress_averaged_over_directions_N_per_m": 1.6, "outer_atoms_move_out_from_slab_middle_A": [{"Si": 0.04}, {"Ag": -0.12}]}, "ground_state": {"method": "r²SCAN", "program": "our DFT code", "energy_above_hull_meV_per_atom": 0, "magnetic_order_without_4f_moments": "none"}, "notes_on_the_results": {"notes": ["Another cut of this face gives 1.27 J/m²."]}, "run_times": {"this_property": ["The learned potential PET-OMat, first guess at the structure, which DFT may not use (5 atoms): 8 s on 4 vCPUs (Intel Xeon).", "The learned potential PET-OMat, screening and relaxations of candidate slabs, 3 runs (at most 112 atoms): from 28 s (1 face) to 2.8 min (12 faces) on 16 vCPUs (AMD EPYC), summing to 3.8 min.", "Our DFT code, r²SCAN relaxation in a fixed cell, 5 runs (cell with vacuum): from 16 s (15 atoms, 81 k-points, 4 steps) to 70 s (40 atoms, 30 k-points, 5 steps) on 16 vCPUs (AMD EPYC), summing to 3.6 min.", "Our DFT code, r²SCAN single point, 6 runs: from 25 s (10 atoms, 1,300 k-points) to 70 s (40 atoms, 63 k-points, cell with vacuum) on 16 vCPUs (AMD EPYC), summing to 4.9 min.", "Our DFT code, r²SCAN single point, 4 runs: from 54 s (5 atoms, 2,548 k-points) to 75 s (5 atoms, 2,340 k-points) on 4 vCPUs (AMD EPYC), summing to 4.4 min.", "Together these used 3.6 vCPU-hours.", "These runs were for 5 cuts of its faces together."]}}